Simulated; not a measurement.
{"material": "amorphous Ga₀.₆Nb₀.₄O₁.₉ on GaN", "family": "amorphous insulators on GaN and silicon carbide", "design": {"channel": "GaN", "host": "Ga", "guest": "Nb", "share": 0.4, "nitrogen": 0}, "what": "one periodic stack of amorphous Ga₀.₆Nb₀.₄O₁.₉ and GaN(0001), with two interfaces", "formula": "Ga144Nb16H18N120O85", "method": "Quenched from the melt with the learned potential PET-MAD, and partly relaxed in r²SCAN with the channel's inner planes held. The barriers use this stack's line-up, HSE06 edges for the channel, and dielectric-dependent PBE0 edges for the vibrating glass. The channel is two mirrored halves, whose backs are capped with hydrogen and face each other across a gap.", "check_against_measurements": {"summary": "Barriers for holes were compared with 18 photoemission values from three groups, mostly of simple oxides on GaN. A change of insulator within one group's values was 0.63 eV off, against 1.03 eV for predicting no change, but among the metal oxides alone it was hardly better than predicting no change. Barriers for electrons failed the same check (1.6 eV off, no better than no change), and oxynitrides, the interface's own dipole and the other properties are unchecked.", "properties": {"barrier for holes": {"bar": "missed, with an error in a change of 0.63 eV, where 0.5 was allowed and predicting no change gives 1.03", "least_change_taken_as_resolved": "0.65 eV"}}, "failed": {"barrier for electrons": "an error in a change of 1.63 eV, against a bar of 0.50 and 1.60 for predicting no change"}}, "known_limit": "Against 12 measured cases on GaN and SiC, ten of this method's conduction edges were within about 0.8 eV, as often high as low. MgO's was about 3 eV too low, and that of an oxide of Al and Ti 1.5 eV too high. So a change in the barrier for electrons between insulators was no better than predicting none.", "caveats": ["By our own rule, a cell is partly crystallised if its cations' strongest Bragg peak is over half a perfect crystal's. Glassy ones have 0.15 to 0.4 of it, and some lie between.", "The hybrid's gaps of these glasses can miss those of real films by about 2 eV either way. Silica's is 9.9 eV against a measured 8.9 (Afanas'ev and Stesmans, 2000), and MgO's barriers on GaN are 2.3 eV for holes and 0.1 for electrons, against a measured 1.2 and 2.8 (Supardan and colleagues, 2019)."], "against_photoemission": "This very pair wasn't compared. In the check's Ga₂O₃ on GaN, the insulator's conduction edge over the channel's valence edge is 0.38 eV below one group's measured value, and the barrier for holes is within 0.1 eV of one group's measured value. This design may miss by another amount.", "quench_ps": 14.1, "partly_crystallised": false, "strongest_bragg_peak_of_the_cations": 0.279, "barriers_ev": {"electrons": 1.215, "holes": 1.306}, "r2scan_gap_at_one_k_point_ev": 2.302, "largest_force_left_ev_angstrom": 0.106, "structure_from_learned_potential": {"lattice_angstrom": [[9.567, 5.524, 0.0], [-9.567, 5.524, 0.0], [0.0, 0.0, 48.562]], "sites_fractional": [["Ga", 0.0032, 0.5013, 0.5777], ["Ga", 0.1647, 0.8339, 0.5753], ["Ga", 0.9959, 0.0004, 0.578], ["Ga", 0.1708, 0.3331, 0.5754], ["Ga", 0.3354, 0.663, 0.5766], ["Ga", 0.3329, 0.1671, 0.5793], ["Ga", 0.5005, 0.4983, 0.5786], ["Ga", 0.6662, 0.8364, 0.5765], ["Ga", 0.4968, 0.9942, 0.5771], ["Ga", 0.6646, 0.3295, 0.5748], ["Ga", 0.8321, 0.6619, 0.5797], ["Ga", 0.8343, 0.1692, 0.5773], ["N", 0.1685, 0.6668, 0.5645], ["N", 0.3328, 0.0008, 0.5641], ["N", 0.1648, 0.1624, 0.5647], ["N", 0.3379, 0.4993, 0.5631], ["N", 0.4983, 0.8306, 0.5633], ["N", 0.4973, 0.3324, 0.5641], ["N", 0.6678, 0.6671, 0.566], ["N", 0.8325, 0.0025, 0.5635], ["N", 0.6642, 0.1617, 0.5643], ["N", 0.8357, 0.4989, 0.5645], ["N", 0.9939, 0.8311, 0.5653], ["N", 0.0029, 0.3354, 0.5646], ["Ga", 0.1671, 0.6664, 0.5242], ["Ga", 0.3338, 0.001, 0.5243], ["Ga", 0.1667, 0.1654, 0.5245], ["Ga", 0.3348, 0.5003, 0.5237], ["Ga", 0.4998, 0.8331, 0.5238], ["Ga", 0.4985, 0.3331, 0.5243], ["Ga", 0.6668, 0.6664, 0.525], ["Ga", 0.8334, 0.0005, 0.524], ["Ga", 0.6662, 0.1652, 0.5241], ["Ga", 0.8343, 0.5007, 0.5243], ["Ga", 0.9982, 0.8329, 0.5246], ["Ga", 0.0003, 0.3337, 0.5242], ["N", 0.0, 0.5, 0.5111], ["N", 0.1667, 0.8333, 0.5111], ["N", 0.0, 0.0, 0.5111], ["N", 0.1667, 0.3333, 0.5111], ["N", 0.3333, 0.6667, 0.5111], ["N", 0.3333, 0.1667, 0.5111], ["N", 0.5, 0.5, 0.5111], ["N", 0.6667, 0.8333, 0.5111], ["N", 0.5, 0.0, 0.5111], ["N", 0.6667, 0.3333, 0.5111], ["N", 0.8333, 0.6667, 0.5111], ["N", 0.8333, 0.1667, 0.5111], ["Ga", 0.0, 0.5, 0.4708], ["Ga", 0.1667, 0.8333, 0.4708], ["Ga", 0.0, 0.0, 0.4708], ["Ga", 0.1667, 0.3333, 0.4708], ["Ga", 0.3333, 0.6667, 0.4708], ["Ga", 0.3333, 0.1667, 0.4708], ["Ga", 0.5, 0.5, 0.4708], ["Ga", 0.6667, 0.8333, 0.4708], ["Ga", 0.5, 0.0, 0.4708], ["Ga", 0.6667, 0.3333, 0.4708], ["Ga", 0.8333, 0.6667, 0.4708], ["Ga", 0.8333, 0.1667, 0.4708], ["N", 0.1667, 0.6667, 0.4576], ["N", 0.3333, 1.0, 0.4576], ["N", 0.1667, 0.1667, 0.4576], ["N", 0.3333, 0.5, 0.4576], ["N", 0.5, 0.8333, 0.4576], ["N", 0.5, 0.3333, 0.4576], ["N", 0.6667, 0.6667, 0.4576], ["N", 0.8333, 1.0, 0.4576], ["N", 0.6667, 0.1667, 0.4576], ["N", 0.8333, 0.5, 0.4576], ["N", 0.0, 0.8333, 0.4576], ["N", 1.0, 0.3333, 0.4576], ["Ga", 0.1667, 0.6667, 0.4173], ["Ga", 0.3333, 1.0, 0.4173], ["Ga", 0.1667, 0.1667, 0.4173], ["Ga", 0.3333, 0.5, 0.4173], ["Ga", 0.5, 0.8333, 0.4173], ["Ga", 0.5, 0.3333, 0.4173], ["Ga", 0.6667, 0.6667, 0.4173], ["Ga", 0.8333, 1.0, 0.4173], ["Ga", 0.6667, 0.1667, 0.4173], ["Ga", 0.8333, 0.5, 0.4173], ["Ga", 0.0, 0.8333, 0.4173], ["Ga", 1.0, 0.3333, 0.4173], ["N", 0.0, 0.5, 0.4041], ["N", 0.1667, 0.8333, 0.4041], ["N", 0.0, 0.0, 0.4041], ["N", 0.1667, 0.3333, 0.4041], ["N", 0.3333, 0.6667, 0.4041], ["N", 0.3333, 0.1667, 0.4041], ["N", 0.5, 0.5, 0.4041], ["N", 0.6667, 0.8333, 0.4041], ["N", 0.5, 0.0, 0.4041], ["N", 0.6667, 0.3333, 0.4041], ["N", 0.8333, 0.6667, 0.4041], ["N", 0.8333, 0.1667, 0.4041], ["Ga", 0.0, 0.5, 0.3638], ["Ga", 0.1667, 0.8333, 0.3638], ["Ga", 0.0, 0.0, 0.3638], ["Ga", 0.1667, 0.3333, 0.3638], ["Ga", 0.3333, 0.6667, 0.3638], ["Ga", 0.3333, 0.1667, 0.3638], ["Ga", 0.5, 0.5, 0.3638], ["Ga", 0.6667, 0.8333, 0.3638], ["Ga", 0.5, 0.0, 0.3638], ["Ga", 0.6667, 0.3333, 0.3638], ["Ga", 0.8333, 0.6667, 0.3638], ["Ga", 0.8333, 0.1667, 0.3638], ["N", 0.1667, 0.6667, 0.3507], ["N", 0.3333, 1.0, 0.3507], ["N", 0.1667, 0.1667, 0.3507], ["N", 0.3333, 0.5, 0.3507], ["N", 0.5, 0.8333, 0.3507], ["N", 0.5, 0.3333, 0.3507], ["N", 0.6667, 0.6667, 0.3507], ["N", 0.8333, 1.0, 0.3507], ["N", 0.6667, 0.1667, 0.3507], ["N", 0.8333, 0.5, 0.3507], ["N", 0.0, 0.8333, 0.3507], ["N", 1.0, 0.3333, 0.3507], ["H", 0.3333, 1.0, 0.3297], ["H", 0.1667, 0.1667, 0.3297], ["H", 0.3333, 0.5, 0.3297], ["H", 0.5, 0.8333, 0.3297], ["H", 0.6667, 0.6667, 0.3297], ["H", 0.6667, 0.1667, 0.3297], ["H", 0.8333, 0.5, 0.3297], ["H", 0.0, 0.8333, 0.3297], ["H", 1.0, 0.3333, 0.3297], ["Ga", 0.005, 0.505, 0.999], ["Ga", 0.1691, 0.8346, 0.9999], ["Ga", 0.9969, 0.0017, 0.9967], ["Ga", 0.1625, 0.3304, 0.9999], ["Ga", 0.3333, 0.6622, 0.002], ["Ga", 0.3342, 0.1678, 0.9994], ["Ga", 0.5011, 0.4997, 0.0029], ["Ga", 0.6601, 0.8314, 0.9979], ["Ga", 0.5006, 0.0032, 0.0007], ["Ga", 0.6745, 0.3359, 0.9998], ["Ga", 0.8333, 0.6704, 0.9984], ["Ga", 0.8312, 0.1658, 0.0048], ["N", 0.1682, 0.6682, 0.0136], ["N", 0.3328, 0.0024, 0.0129], ["N", 0.1658, 0.1639, 0.0125], ["N", 0.3305, 0.4951, 0.0146], ["N", 0.4972, 0.8343, 0.0134], ["N", 0.5045, 0.3319, 0.0129], ["N", 0.6668, 0.67, 0.0131], ["N", 0.8286, 0.9941, 0.013], ["N", 0.6652, 0.1693, 0.0148], ["N", 0.8368, 0.5041, 0.0121], ["N", 0.0029, 0.8378, 0.0114], ["N", 0.0006, 0.337, 0.0136], ["Ga", 0.1666, 0.6669, 0.0536], ["Ga", 0.3331, 0.0004, 0.0533], ["Ga", 0.1662, 0.1656, 0.0528], ["Ga", 0.3325, 0.4989, 0.0541], ["Ga", 0.5004, 0.8337, 0.0534], ["Ga", 0.5006, 0.3324, 0.0534], ["Ga", 0.6675, 0.6681, 0.0532], ["Ga", 0.8328, 0.9974, 0.0532], ["Ga", 0.6658, 0.1672, 0.0543], ["Ga", 0.834, 0.5009, 0.0528], ["Ga", 0.0006, 0.8347, 0.0523], ["Ga", 0.0015, 0.3352, 0.0537], ["N", 0.0, 0.5, 0.0667], ["N", 0.1667, 0.8333, 0.0667], ["N", 0.0, 0.0, 0.0667], ["N", 0.1667, 0.3333, 0.0667], ["N", 0.3333, 0.6667, 0.0667], ["N", 0.3333, 0.1667, 0.0667], ["N", 0.5, 0.5, 0.0667], ["N", 0.6667, 0.8333, 0.0667], ["N", 0.5, 0.0, 0.0667], ["N", 0.6667, 0.3333, 0.0667], ["N", 0.8333, 0.6667, 0.0667], ["N", 0.8333, 0.1667, 0.0667], ["Ga", 0.0, 0.5, 0.107], ["Ga", 0.1667, 0.8333, 0.107], ["Ga", 0.0, 0.0, 0.107], ["Ga", 0.1667, 0.3333, 0.107], ["Ga", 0.3333, 0.6667, 0.107], ["Ga", 0.3333, 0.1667, 0.107], ["Ga", 0.5, 0.5, 0.107], ["Ga", 0.6667, 0.8333, 0.107], ["Ga", 0.5, 0.0, 0.107], ["Ga", 0.6667, 0.3333, 0.107], ["Ga", 0.8333, 0.6667, 0.107], ["Ga", 0.8333, 0.1667, 0.107], ["N", 0.1667, 0.6667, 0.1201], ["N", 0.3333, 1.0, 0.1201], ["N", 0.1667, 0.1667, 0.1201], ["N", 0.3333, 0.5, 0.1201], ["N", 0.5, 0.8333, 0.1201], ["N", 0.5, 0.3333, 0.1201], ["N", 0.6667, 0.6667, 0.1201], ["N", 0.8333, 1.0, 0.1201], ["N", 0.6667, 0.1667, 0.1201], ["N", 0.8333, 0.5, 0.1201], ["N", 0.0, 0.8333, 0.1201], ["N", 1.0, 0.3333, 0.1201], ["Ga", 0.1667, 0.6667, 0.1604], ["Ga", 0.3333, 1.0, 0.1604], ["Ga", 0.1667, 0.1667, 0.1604], ["Ga", 0.3333, 0.5, 0.1604], ["Ga", 0.5, 0.8333, 0.1604], ["Ga", 0.5, 0.3333, 0.1604], ["Ga", 0.6667, 0.6667, 0.1604], ["Ga", 0.8333, 1.0, 0.1604], ["Ga", 0.6667, 0.1667, 0.1604], ["Ga", 0.8333, 0.5, 0.1604], ["Ga", 0.0, 0.8333, 0.1604], ["Ga", 1.0, 0.3333, 0.1604], ["N", 0.0, 0.5, 0.1736], ["N", 0.1667, 0.8333, 0.1736], ["N", 0.0, 0.0, 0.1736], ["N", 0.1667, 0.3333, 0.1736], ["N", 0.3333, 0.6667, 0.1736], ["N", 0.3333, 0.1667, 0.1736], ["N", 0.5, 0.5, 0.1736], ["N", 0.6667, 0.8333, 0.1736], ["N", 0.5, 0.0, 0.1736], ["N", 0.6667, 0.3333, 0.1736], ["N", 0.8333, 0.6667, 0.1736], ["N", 0.8333, 0.1667, 0.1736], ["Ga", 0.0, 0.5, 0.2139], ["Ga", 0.1667, 0.8333, 0.2139], ["Ga", 0.0, 0.0, 0.2139], ["Ga", 0.1667, 0.3333, 0.2139], ["Ga", 0.3333, 0.6667, 0.2139], ["Ga", 0.3333, 0.1667, 0.2139], ["Ga", 0.5, 0.5, 0.2139], ["Ga", 0.6667, 0.8333, 0.2139], ["Ga", 0.5, 0.0, 0.2139], ["Ga", 0.6667, 0.3333, 0.2139], ["Ga", 0.8333, 0.6667, 0.2139], ["Ga", 0.8333, 0.1667, 0.2139], ["N", 0.1667, 0.6667, 0.2271], ["N", 0.3333, 1.0, 0.2271], ["N", 0.1667, 0.1667, 0.2271], ["N", 0.3333, 0.5, 0.2271], ["N", 0.5, 0.8333, 0.2271], ["N", 0.5, 0.3333, 0.2271], ["N", 0.6667, 0.6667, 0.2271], ["N", 0.8333, 1.0, 0.2271], ["N", 0.6667, 0.1667, 0.2271], ["N", 0.8333, 0.5, 0.2271], ["N", 0.0, 0.8333, 0.2271], ["N", 1.0, 0.3333, 0.2271], ["H", 0.3333, 1.0, 0.2481], ["H", 0.1667, 0.1667, 0.2481], ["H", 0.3333, 0.5, 0.2481], ["H", 0.5, 0.8333, 0.2481], ["H", 0.6667, 0.6667, 0.2481], ["H", 0.6667, 0.1667, 0.2481], ["H", 0.8333, 0.5, 0.2481], ["H", 0.0, 0.8333, 0.2481], ["H", 1.0, 0.3333, 0.2481], ["O", 0.5481, 0.0357, 0.757], ["Nb", 0.311, 0.4744, 0.6407], ["O", 0.6116, 0.1312, 0.7009], ["O", 0.4703, 0.4688, 0.8621], ["O", 0.0283, 0.5349, 0.9609], ["Ga", 0.5741, 0.9525, 0.9368], ["O", 0.5603, 0.2779, 0.8425], ["Ga", 0.3802, 0.9686, 0.7796], ["O", 0.6468, 0.8046, 0.7086], ["O", 0.9723, 0.0297, 0.9599], ["Ga", 0.0999, 0.6802, 0.6355], ["O", 0.75, 0.0095, 0.9217], ["O", 0.2093, 0.8278, 0.962], ["O", 0.855, 0.2547, 0.7619], ["Ga", 0.1163, 0.3353, 0.753], ["Ga", 0.0964, 0.0098, 0.7113], ["Nb", 0.4249, 0.2741, 0.7426], ["O", 0.9157, 0.7676, 0.8993], ["O", 0.3179, 0.0142, 0.6657], ["Ga", 0.0086, 0.4884, 0.7239], ["O", 0.9418, 0.6913, 0.8004], ["O", 0.0608, 0.2364, 0.7867], ["O", 0.2814, 0.7643, 0.6523], ["Nb", 0.9882, 0.665, 0.8842], ["O", 0.7326, 0.3621, 0.8024], ["O", 0.4128, 0.8437, 0.7061], ["Ga", 0.8849, 0.4206, 0.9371], ["Nb", 0.8233, 0.9266, 0.7387], ["Ga", 0.6301, 0.1795, 0.8201], ["O", 0.8118, 0.8549, 0.6591], ["Nb", 0.2489, 0.8282, 0.6888], ["O", 0.8158, 0.1685, 0.9675], ["O", 0.5195, 0.4893, 0.6179], ["O", 0.0773, 0.0144, 0.8113], ["Ga", 0.939, 0.3411, 0.6397], ["O", 0.2196, 0.3569, 0.6119], ["O", 0.7485, 0.7378, 0.7544], ["O", 0.6592, 0.8753, 0.6135], ["O", 0.9516, 0.0067, 0.6149], ["O", 0.6535, 0.3306, 0.6123], ["O", 0.3663, 0.1902, 0.7103], ["O", 0.8149, 0.6191, 0.6176], ["O", 0.5586, 0.3134, 0.6658], ["O", 0.8469, 0.1873, 0.6153], ["O", 0.5237, 0.4697, 0.7307], ["O", 0.3265, 0.2835, 0.8164], ["Nb", 0.096, 0.6659, 0.7776], ["Nb", 0.8616, 0.5146, 0.821], ["Ga", 0.8934, 0.7532, 0.676], ["O", 0.4696, 0.656, 0.6585], ["O", 0.5334, 0.4991, 0.7914], ["O", 0.1272, 0.4124, 0.6585], ["Nb", 0.5653, 0.5982, 0.759], ["O", 0.332, 0.1487, 0.6166], ["Ga", 0.3559, 0.2022, 0.6713], ["O", 0.7197, 0.5652, 0.8326], ["O", 0.0741, 0.7921, 0.8551], ["O", 0.504, 0.3262, 0.9144], ["O", 0.8233, 0.3701, 0.7145], ["O", 0.9184, 0.8546, 0.7074], ["O", 0.8378, 0.5215, 0.9141], ["O", 0.5585, 0.1058, 0.9148], ["Ga", 0.7938, 0.6593, 0.9273], ["Ga", 0.4925, 0.4739, 0.8988], ["O", 0.7798, 0.1547, 0.8227], ["O", 0.0329, 0.5249, 0.8046], ["Nb", 0.5336, 0.419, 0.8313], ["O", 0.1255, 0.6616, 0.907], ["O", 0.0286, 0.5125, 0.6167], ["O", 0.9821, 0.6169, 0.7476], ["O", 0.3184, 0.1139, 0.7696], ["Ga", 0.3217, 0.9885, 0.6281], ["O", 0.3593, 0.646, 0.6137], ["Nb", 0.5306, 0.2115, 0.9387], ["O", 0.0437, 0.7331, 0.6677], ["Nb", 0.2003, 0.1719, 0.7917], ["O", 0.1963, 0.8519, 0.7966], ["O", 0.4046, 0.8041, 0.924], ["O", 0.3171, 0.6249, 0.9638], ["Nb", 0.8166, 0.0038, 0.6379], ["O", 0.4434, 0.6597, 0.7514], ["O", 0.1694, 0.6377, 0.7064], ["Ga", 0.313, 0.6881, 0.7344], ["O", 0.2862, 0.7908, 0.7604], ["O", 0.8349, 0.6967, 0.9623], ["O", 0.4575, 0.9535, 0.6144], ["O", 0.1487, 0.5192, 0.7541], ["O", 0.1543, 0.8356, 0.6135], ["Nb", 0.6609, 0.4629, 0.6356], ["O", 0.1513, 0.3067, 0.9622], ["Ga", 0.071, 0.2556, 0.6838], ["Nb", 0.6945, 0.1855, 0.7401], ["O", 0.8034, 0.9817, 0.7733], ["O", 0.6226, 0.9445, 0.6596], ["O", 0.6012, 0.8137, 0.9607], ["O", 0.9044, 0.168, 0.6637], ["O", 0.3577, 0.1956, 0.96], ["O", 0.3487, 0.3644, 0.663], ["O", 0.8268, 0.4009, 0.6557], ["O", 0.7634, 0.0507, 0.7228], ["Ga", 0.7059, 0.3016, 0.6833], ["O", 0.6229, 0.6373, 0.9164], ["O", 0.4848, 0.4906, 0.9654], ["O", 0.9454, 0.3083, 0.9222], ["O", 0.1431, 0.1358, 0.6827], ["O", 0.2747, 0.3124, 0.7571], ["O", 0.0245, 0.0556, 0.7413], ["Ga", 0.6331, 0.7123, 0.6767], ["O", 0.1899, 0.9131, 0.7134], ["O", 0.9027, 0.5081, 0.8587], ["O", 0.5963, 0.2877, 0.7495], ["O", 0.3533, 0.4718, 0.9203], ["O", 0.7144, 0.5987, 0.6719], ["O", 0.7005, 0.3371, 0.959], ["Ga", 0.3197, 0.3449, 0.9492], ["Nb", 0.9082, 0.1382, 0.9402], ["Ga", 0.0719, 0.8534, 0.8209], ["O", 0.0637, 0.3343, 0.7166], ["Ga", 0.4937, 0.6379, 0.944], ["O", 0.5136, 0.0374, 0.9635], ["Nb", 0.2295, 0.7032, 0.941], ["Ga", 0.6081, 0.9536, 0.6975], ["O", 0.4651, 0.0371, 0.8116], ["Ga", 0.8631, 0.1498, 0.7921], ["Ga", 0.4753, 0.8121, 0.6355]]}, "structure_after_r2scan": {"lattice_angstrom": [[9.567, 5.524, 0.0], [-9.567, 5.524, 0.0], [0.0, 0.0, 48.562]], "sites_fractional": [["Ga", 0.0052, 0.5023, 0.5783], ["Ga", 0.1663, 0.8343, 0.576], ["Ga", 0.9972, 0.0009, 0.5783], ["Ga", 0.1725, 0.3341, 0.576], ["Ga", 0.3374, 0.6639, 0.577], ["Ga", 0.3342, 0.167, 0.5792], ["Ga", 0.5018, 0.499, 0.5786], ["Ga", 0.6679, 0.8376, 0.577], ["Ga", 0.4982, 0.9949, 0.5775], ["Ga", 0.666, 0.3307, 0.5756], ["Ga", 0.8329, 0.662, 0.58], ["Ga", 0.8361, 0.1702, 0.5778], ["N", 0.1701, 0.6675, 0.5648], ["N", 0.3341, 0.0006, 0.5642], ["N", 0.166, 0.1633, 0.5649], ["N", 0.3392, 0.5002, 0.5633], ["N", 0.5, 0.8317, 0.5636], ["N", 0.4991, 0.3332, 0.5643], ["N", 0.6691, 0.6681, 0.5661], ["N", 0.834, 0.0035, 0.5638], ["N", 0.6658, 0.163, 0.5648], ["N", 0.8373, 0.4995, 0.5648], ["N", 0.9955, 0.8316, 0.5656], ["N", 0.0045, 0.3364, 0.5649], ["Ga", 0.1673, 0.6666, 0.5244], ["Ga", 0.3339, 0.0008, 0.5243], ["Ga", 0.1667, 0.1656, 0.5246], ["Ga", 0.3348, 0.5004, 0.5238], ["Ga", 0.4999, 0.8333, 0.524], ["Ga", 0.4988, 0.3332, 0.5244], ["Ga", 0.667, 0.6666, 0.5251], ["Ga", 0.8336, 0.0007, 0.5242], ["Ga", 0.6663, 0.1654, 0.5244], ["Ga", 0.8344, 0.5007, 0.5245], ["Ga", 0.9984, 0.833, 0.5248], ["Ga", 0.0005, 0.3339, 0.5244], ["N", 0.0, 0.5, 0.5111], ["N", 0.1667, 0.8333, 0.5111], ["N", 0.0, 0.0, 0.5111], ["N", 0.1667, 0.3333, 0.5111], ["N", 0.3333, 0.6667, 0.5111], ["N", 0.3333, 0.1667, 0.5111], ["N", 0.5, 0.5, 0.5111], ["N", 0.6667, 0.8333, 0.5111], ["N", 0.5, 0.0, 0.5111], ["N", 0.6667, 0.3333, 0.5111], ["N", 0.8333, 0.6667, 0.5111], ["N", 0.8333, 0.1667, 0.5111], ["Ga", 0.0, 0.5, 0.4708], ["Ga", 0.1667, 0.8333, 0.4708], ["Ga", 0.0, 0.0, 0.4708], ["Ga", 0.1667, 0.3333, 0.4708], ["Ga", 0.3333, 0.6667, 0.4708], ["Ga", 0.3333, 0.1667, 0.4708], ["Ga", 0.5, 0.5, 0.4708], ["Ga", 0.6667, 0.8333, 0.4708], ["Ga", 0.5, 0.0, 0.4708], ["Ga", 0.6667, 0.3333, 0.4708], ["Ga", 0.8333, 0.6667, 0.4708], ["Ga", 0.8333, 0.1667, 0.4708], ["N", 0.1667, 0.6667, 0.4576], ["N", 0.3333, 1.0, 0.4576], ["N", 0.1667, 0.1667, 0.4576], ["N", 0.3333, 0.5, 0.4576], ["N", 0.5, 0.8333, 0.4576], ["N", 0.5, 0.3333, 0.4576], ["N", 0.6667, 0.6667, 0.4576], ["N", 0.8333, 1.0, 0.4576], ["N", 0.6667, 0.1667, 0.4576], ["N", 0.8333, 0.5, 0.4576], ["N", 0.0, 0.8333, 0.4576], ["N", 1.0, 0.3333, 0.4576], ["Ga", 0.1667, 0.6667, 0.4173], ["Ga", 0.3333, 1.0, 0.4173], ["Ga", 0.1667, 0.1667, 0.4173], ["Ga", 0.3333, 0.5, 0.4173], ["Ga", 0.5, 0.8333, 0.4173], ["Ga", 0.5, 0.3333, 0.4173], ["Ga", 0.6667, 0.6667, 0.4173], ["Ga", 0.8333, 1.0, 0.4173], ["Ga", 0.6667, 0.1667, 0.4173], ["Ga", 0.8333, 0.5, 0.4173], ["Ga", 0.0, 0.8333, 0.4173], ["Ga", 1.0, 0.3333, 0.4173], ["N", 0.0, 0.5, 0.4041], ["N", 0.1667, 0.8333, 0.4041], ["N", 0.0, 0.0, 0.4041], ["N", 0.1667, 0.3333, 0.4041], ["N", 0.3333, 0.6667, 0.4041], ["N", 0.3333, 0.1667, 0.4041], ["N", 0.5, 0.5, 0.4041], ["N", 0.6667, 0.8333, 0.4041], ["N", 0.5, 0.0, 0.4041], ["N", 0.6667, 0.3333, 0.4041], ["N", 0.8333, 0.6667, 0.4041], ["N", 0.8333, 0.1667, 0.4041], ["Ga", 0.0, 0.5, 0.3638], ["Ga", 0.1667, 0.8333, 0.3638], ["Ga", 0.0, 0.0, 0.3638], ["Ga", 0.1667, 0.3333, 0.3638], ["Ga", 0.3333, 0.6667, 0.3638], ["Ga", 0.3333, 0.1667, 0.3638], ["Ga", 0.5, 0.5, 0.3638], ["Ga", 0.6667, 0.8333, 0.3638], ["Ga", 0.5, 0.0, 0.3638], ["Ga", 0.6667, 0.3333, 0.3638], ["Ga", 0.8333, 0.6667, 0.3638], ["Ga", 0.8333, 0.1667, 0.3638], ["N", 0.1667, 0.6667, 0.3507], ["N", 0.3333, 1.0, 0.3507], ["N", 0.1667, 0.1667, 0.3507], ["N", 0.3333, 0.5, 0.3507], ["N", 0.5, 0.8333, 0.3507], ["N", 0.5, 0.3333, 0.3507], ["N", 0.6667, 0.6667, 0.3507], ["N", 0.8333, 1.0, 0.3507], ["N", 0.6667, 0.1667, 0.3507], ["N", 0.8333, 0.5, 0.3507], ["N", 0.0, 0.8333, 0.3507], ["N", 1.0, 0.3333, 0.3507], ["H", 0.3333, 1.0, 0.3297], ["H", 0.1667, 0.1667, 0.3297], ["H", 0.3333, 0.5, 0.3297], ["H", 0.5, 0.8333, 0.3297], ["H", 0.6667, 0.6667, 0.3297], ["H", 0.6667, 0.1667, 0.3297], ["H", 0.8333, 0.5, 0.3297], ["H", 0.0, 0.8333, 0.3297], ["H", 1.0, 0.3333, 0.3297], ["Ga", 0.0039, 0.5044, 0.9991], ["Ga", 0.1685, 0.8341, 0.0001], ["Ga", 0.9958, 0.0015, 0.9968], ["Ga", 0.1622, 0.3302, 0.9998], ["Ga", 0.3317, 0.6613, 0.002], ["Ga", 0.3331, 0.1671, 0.9995], ["Ga", 0.5002, 0.4994, 0.0028], ["Ga", 0.6588, 0.8307, 0.9979], ["Ga", 0.4998, 0.0027, 0.0008], ["Ga", 0.6732, 0.3352, 0.9997], ["Ga", 0.8323, 0.6699, 0.9983], ["Ga", 0.8305, 0.1651, 0.0048], ["N", 0.1671, 0.6678, 0.0137], ["N", 0.3322, 0.0019, 0.013], ["N", 0.1651, 0.1636, 0.0126], ["N", 0.3297, 0.4947, 0.0146], ["N", 0.496, 0.8337, 0.0134], ["N", 0.5039, 0.3317, 0.0129], ["N", 0.6661, 0.6696, 0.0131], ["N", 0.8277, 0.9937, 0.0131], ["N", 0.6646, 0.1689, 0.0148], ["N", 0.8358, 0.5034, 0.0121], ["N", 0.0021, 0.8373, 0.0114], ["N", 0.0003, 0.3367, 0.0135], ["Ga", 0.1665, 0.6669, 0.0536], ["Ga", 0.333, 0.0004, 0.0533], ["Ga", 0.1661, 0.1657, 0.0528], ["Ga", 0.3323, 0.4988, 0.0541], ["Ga", 0.5002, 0.8337, 0.0534], ["Ga", 0.5006, 0.3325, 0.0533], ["Ga", 0.6674, 0.6682, 0.0532], ["Ga", 0.8326, 0.9974, 0.0532], ["Ga", 0.6656, 0.1672, 0.0543], ["Ga", 0.8338, 0.5007, 0.0528], ["Ga", 0.0004, 0.8346, 0.0523], ["Ga", 0.0015, 0.3352, 0.0536], ["N", 0.0, 0.5, 0.0667], ["N", 0.1667, 0.8333, 0.0667], ["N", 0.0, 0.0, 0.0667], ["N", 0.1667, 0.3333, 0.0667], ["N", 0.3333, 0.6667, 0.0667], ["N", 0.3333, 0.1667, 0.0667], ["N", 0.5, 0.5, 0.0667], ["N", 0.6667, 0.8333, 0.0667], ["N", 0.5, 0.0, 0.0667], ["N", 0.6667, 0.3333, 0.0667], ["N", 0.8333, 0.6667, 0.0667], ["N", 0.8333, 0.1667, 0.0667], ["Ga", 0.0, 0.5, 0.107], ["Ga", 0.1667, 0.8333, 0.107], ["Ga", 0.0, 0.0, 0.107], ["Ga", 0.1667, 0.3333, 0.107], ["Ga", 0.3333, 0.6667, 0.107], ["Ga", 0.3333, 0.1667, 0.107], ["Ga", 0.5, 0.5, 0.107], ["Ga", 0.6667, 0.8333, 0.107], ["Ga", 0.5, 0.0, 0.107], ["Ga", 0.6667, 0.3333, 0.107], ["Ga", 0.8333, 0.6667, 0.107], ["Ga", 0.8333, 0.1667, 0.107], ["N", 0.1667, 0.6667, 0.1201], ["N", 0.3333, 1.0, 0.1201], ["N", 0.1667, 0.1667, 0.1201], ["N", 0.3333, 0.5, 0.1201], ["N", 0.5, 0.8333, 0.1201], ["N", 0.5, 0.3333, 0.1201], ["N", 0.6667, 0.6667, 0.1201], ["N", 0.8333, 1.0, 0.1201], ["N", 0.6667, 0.1667, 0.1201], ["N", 0.8333, 0.5, 0.1201], ["N", 0.0, 0.8333, 0.1201], ["N", 1.0, 0.3333, 0.1201], ["Ga", 0.1667, 0.6667, 0.1604], ["Ga", 0.3333, 1.0, 0.1604], ["Ga", 0.1667, 0.1667, 0.1604], ["Ga", 0.3333, 0.5, 0.1604], ["Ga", 0.5, 0.8333, 0.1604], ["Ga", 0.5, 0.3333, 0.1604], ["Ga", 0.6667, 0.6667, 0.1604], ["Ga", 0.8333, 1.0, 0.1604], ["Ga", 0.6667, 0.1667, 0.1604], ["Ga", 0.8333, 0.5, 0.1604], ["Ga", 0.0, 0.8333, 0.1604], ["Ga", 1.0, 0.3333, 0.1604], ["N", 0.0, 0.5, 0.1736], ["N", 0.1667, 0.8333, 0.1736], ["N", 0.0, 0.0, 0.1736], ["N", 0.1667, 0.3333, 0.1736], ["N", 0.3333, 0.6667, 0.1736], ["N", 0.3333, 0.1667, 0.1736], ["N", 0.5, 0.5, 0.1736], ["N", 0.6667, 0.8333, 0.1736], ["N", 0.5, 0.0, 0.1736], ["N", 0.6667, 0.3333, 0.1736], ["N", 0.8333, 0.6667, 0.1736], ["N", 0.8333, 0.1667, 0.1736], ["Ga", 0.0, 0.5, 0.2139], ["Ga", 0.1667, 0.8333, 0.2139], ["Ga", 0.0, 0.0, 0.2139], ["Ga", 0.1667, 0.3333, 0.2139], ["Ga", 0.3333, 0.6667, 0.2139], ["Ga", 0.3333, 0.1667, 0.2139], ["Ga", 0.5, 0.5, 0.2139], ["Ga", 0.6667, 0.8333, 0.2139], ["Ga", 0.5, 0.0, 0.2139], ["Ga", 0.6667, 0.3333, 0.2139], ["Ga", 0.8333, 0.6667, 0.2139], ["Ga", 0.8333, 0.1667, 0.2139], ["N", 0.1667, 0.6667, 0.2271], ["N", 0.3333, 1.0, 0.2271], ["N", 0.1667, 0.1667, 0.2271], ["N", 0.3333, 0.5, 0.2271], ["N", 0.5, 0.8333, 0.2271], ["N", 0.5, 0.3333, 0.2271], ["N", 0.6667, 0.6667, 0.2271], ["N", 0.8333, 1.0, 0.2271], ["N", 0.6667, 0.1667, 0.2271], ["N", 0.8333, 0.5, 0.2271], ["N", 0.0, 0.8333, 0.2271], ["N", 1.0, 0.3333, 0.2271], ["H", 0.3333, 1.0, 0.2481], ["H", 0.1667, 0.1667, 0.2481], ["H", 0.3333, 0.5, 0.2481], ["H", 0.5, 0.8333, 0.2481], ["H", 0.6667, 0.6667, 0.2481], ["H", 0.6667, 0.1667, 0.2481], ["H", 0.8333, 0.5, 0.2481], ["H", 0.0, 0.8333, 0.2481], ["H", 1.0, 0.3333, 0.2481], ["O", 0.554, 0.043, 0.7584], ["Nb", 0.318, 0.4769, 0.6411], ["O", 0.6209, 0.1357, 0.7017], ["O", 0.4731, 0.4704, 0.862], ["O", 0.0265, 0.5337, 0.9609], ["Ga", 0.5709, 0.951, 0.9367], ["O", 0.5627, 0.2786, 0.8435], ["Ga", 0.3837, 0.9726, 0.7809], ["O", 0.6506, 0.8056, 0.7095], ["O", 0.9681, 0.0278, 0.9603], ["Ga", 0.1064, 0.6821, 0.6364], ["O", 0.7473, 0.0081, 0.9222], ["O", 0.2064, 0.8258, 0.9622], ["O", 0.8607, 0.258, 0.7629], ["Ga", 0.1229, 0.3417, 0.7541], ["Ga", 0.1024, 0.0138, 0.7127], ["Nb", 0.4327, 0.2798, 0.7439], ["O", 0.9105, 0.7644, 0.8993], ["O", 0.3253, 0.0194, 0.6664], ["Ga", 0.0151, 0.4939, 0.7248], ["O", 0.9422, 0.6914, 0.8003], ["O", 0.067, 0.2431, 0.7878], ["O", 0.2883, 0.7688, 0.6532], ["Nb", 0.9826, 0.6613, 0.8842], ["O", 0.7354, 0.364, 0.8033], ["O", 0.4192, 0.8484, 0.7074], ["Ga", 0.8817, 0.4187, 0.9371], ["Nb", 0.8294, 0.9294, 0.74], ["Ga", 0.6335, 0.1809, 0.8213], ["O", 0.8187, 0.8593, 0.6599], ["Nb", 0.2553, 0.8323, 0.6896], ["O", 0.8161, 0.1688, 0.9677], ["O", 0.521, 0.4917, 0.6179], ["O", 0.0784, 0.0178, 0.8116], ["Ga", 0.9458, 0.3432, 0.6403], ["O", 0.2219, 0.3596, 0.6124], ["O", 0.7531, 0.7414, 0.7556], ["O", 0.6632, 0.8781, 0.614], ["O", 0.9551, 0.0078, 0.6153], ["O", 0.6569, 0.3347, 0.613], ["O", 0.3762, 0.1957, 0.7114], ["O", 0.8156, 0.6214, 0.6179], ["O", 0.5674, 0.3189, 0.6668], ["O", 0.8516, 0.1896, 0.6158], ["O", 0.5263, 0.475, 0.7315], ["O", 0.3308, 0.2838, 0.817], ["Nb", 0.0991, 0.6705, 0.7784], ["Nb", 0.8662, 0.5157, 0.8218], ["Ga", 0.8997, 0.7572, 0.6768], ["O", 0.4758, 0.6579, 0.6587], ["O", 0.5404, 0.4987, 0.7917], ["O", 0.1348, 0.4156, 0.6593], ["Nb", 0.5694, 0.6022, 0.7599], ["O", 0.3343, 0.1488, 0.6163], ["Ga", 0.3642, 0.2069, 0.6729], ["O", 0.7256, 0.5672, 0.8339], ["O", 0.0636, 0.785, 0.8546], ["O", 0.5001, 0.3242, 0.9146], ["O", 0.8303, 0.3749, 0.7154], ["O", 0.9243, 0.8588, 0.7083], ["O", 0.8327, 0.518, 0.9141], ["O", 0.5563, 0.1034, 0.9149], ["Ga", 0.7894, 0.6565, 0.9274], ["Ga", 0.4896, 0.4727, 0.8988], ["O", 0.7852, 0.159, 0.8236], ["O", 0.0382, 0.5295, 0.8058], ["Nb", 0.5392, 0.4208, 0.8317], ["O", 0.1224, 0.6618, 0.9071], ["O", 0.0336, 0.5149, 0.6172], ["O", 0.9881, 0.6232, 0.7481], ["O", 0.3258, 0.1192, 0.7707], ["Ga", 0.3254, 0.9911, 0.6288], ["O", 0.3637, 0.6491, 0.6142], ["Nb", 0.5273, 0.2091, 0.9385], ["O", 0.0507, 0.7372, 0.6686], ["Nb", 0.2041, 0.1753, 0.7922], ["O", 0.1972, 0.856, 0.7976], ["O", 0.4019, 0.7992, 0.9247], ["O", 0.3125, 0.6218, 0.9641], ["Nb", 0.8215, 0.0064, 0.6385], ["O", 0.4482, 0.6661, 0.7537], ["O", 0.1763, 0.6425, 0.7074], ["Ga", 0.3198, 0.6942, 0.7356], ["O", 0.2912, 0.7953, 0.7619], ["O", 0.8349, 0.6952, 0.9622], ["O", 0.4614, 0.9563, 0.615], ["O", 0.153, 0.5246, 0.7553], ["O", 0.159, 0.8365, 0.6142], ["Nb", 0.6618, 0.4668, 0.6361], ["O", 0.1505, 0.304, 0.9622], ["Ga", 0.0772, 0.2602, 0.6848], ["Nb", 0.7005, 0.1897, 0.7409], ["O", 0.8098, 0.9856, 0.7745], ["O", 0.6278, 0.946, 0.6604], ["O", 0.598, 0.812, 0.9609], ["O", 0.9117, 0.17, 0.6643], ["O", 0.3569, 0.1943, 0.9604], ["O", 0.357, 0.367, 0.6631], ["O", 0.8366, 0.4041, 0.6567], ["O", 0.769, 0.0527, 0.7239], ["Ga", 0.7147, 0.307, 0.684], ["O", 0.6188, 0.635, 0.9168], ["O", 0.4807, 0.491, 0.9655], ["O", 0.9426, 0.3073, 0.9224], ["O", 0.1512, 0.1425, 0.6846], ["O", 0.2796, 0.3164, 0.7582], ["O", 0.0312, 0.0561, 0.7433], ["Ga", 0.6391, 0.7162, 0.6774], ["O", 0.1964, 0.9174, 0.7142], ["O", 0.9009, 0.5012, 0.8596], ["O", 0.6044, 0.2948, 0.7502], ["O", 0.3495, 0.4691, 0.9202], ["O", 0.7205, 0.6024, 0.6723], ["O", 0.6974, 0.3356, 0.959], ["Ga", 0.3191, 0.3431, 0.949], ["Nb", 0.907, 0.1371, 0.9401], ["Ga", 0.0665, 0.8541, 0.8207], ["O", 0.0704, 0.3393, 0.7176], ["Ga", 0.488, 0.6373, 0.9438], ["O", 0.5119, 0.0368, 0.9636], ["Nb", 0.2242, 0.7002, 0.9411], ["Ga", 0.615, 0.9567, 0.6984], ["O", 0.4694, 0.0364, 0.8129], ["Ga", 0.8695, 0.1541, 0.793], ["Ga", 0.4809, 0.8152, 0.6358]]}, "definitions": "The barrier for holes is the channel's valence edge less the insulator's, and that for electrons is the insulator's conduction edge less the channel's. By our own rule, the glass's valence edge passes over one filled level for every 20 anions, which in oxides usually puts it 0.2 to 0.7 eV under the highest, and with nitrogen can put it further. Its conduction edge passes over up to as many empty levels that are spread over fewer than ten atoms.", "run_times": ["r²SCAN and HSE06 on the channel's crystal (4 atoms): 11 s on 16 vCPUs (Intel Xeon).", "melt, quench and vibrations of the glass with PET-MAD, 6 runs (110 atoms): 2,118 to 2,703 s each on 4 vCPUs (AMD EPYC).", "r²SCAN relaxation of the glass in the DFT code, 6 runs (110 atoms): 186 to 774 s each on 16 vCPUs (AMD EPYC, Intel Xeon).", "levels of the glass in the DFT code, once with HSE06 and twice with dielectric-dependent PBE0, 6 runs (110 atoms): 382 to 676 s each on 16 vCPUs (AMD EPYC, Intel Xeon).", "melt and quench of the insulator on the channel with PET-MAD, 10 runs (293 atoms): 808 to 1,729 s each on 16 vCPUs (AMD EPYC, Intel Xeon).", "r²SCAN relaxation of the stack in the DFT code, 10 runs (383 atoms): 372 to 898 s each on 16 vCPUs (AMD EPYC, Intel Xeon)."]}